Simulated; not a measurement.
{"formula": "LaYRu", "space_group": "P2_1/c", "property": "Mössbauer parameters", "of": {"nucleus": "99Ru"}, "method": {"name": "r²SCAN", "program": "dft", "known_error": "In our tests its isomer shifts missed 11 measured ones by 0.06 mm/s on average, of a range of 1.9."}, "notes": ["The parameters are for atoms at rest. Velocities are for the γ ray of 89.4 keV. The coupling is eQVzz, for the excited level's tabulated quadrupole moment Q of +231 mb (Stone, IAEA, INDC(NDS)-0833, 2021).", "The isomer shift is against Ru metal, from the density at the nucleus by a straight line that is fitted to the measured shifts of 11 sites. Four of those are complex ions, which we calculated in salts of our own choice. We haven't compared this nucleus's calculated couplings with measured ones."], "values": {"sites": {"Ru": {"isomer_shift_mm_per_s": 0.27, "quadrupole_coupling_mm_per_s": -0.29, "Vzz_1e21_V_per_m2": -3.74, "asymmetry": 0.67, "Vzz_axis": "at 85° to its shortest bond (to La)"}}}, "structure": {"cell": {"a": 6.66, "b": 6.909, "c": 9.987, "beta": 130.08}, "sites": [["La", "4e", 0.1552, 0.0633, 0.3884], ["Y", "4e", 0.3673, 0.5664, 0.6067], ["Ru", "4e", 0.3139, 0.7492, 0.3293]], "relaxed_in": "r²SCAN", "starting_structure": "a calculated one from the Alexandria database"}, "ground_state": {"method": "r²SCAN", "program": "dft", "energy_above_hull_meV_per_atom": 58, "magnetic_order": "none"}, "notes_on_the_results": {"notes": ["By Löwdin's projections, Ru's d orbitals hold 7.65 electrons, and dxy + dx²−y² − (dxz + dyz)/2 − dz² is −0.02, with z along the axis of Vzz. These counts move charge from anions to cations, so they compare only between sites with like neighbours, and to about 0.03 electron. A positive imbalance makes Vzz more positive, but uneven p orbitals, which aren't counted, often outweigh it."]}, "run_times": {"this_property": ["r²SCAN single point with electric field gradients, 2 runs (12 atoms): 23 s (256 k-points) and 29 s (560 k-points) on 16 vCPUs.", "r²SCAN single point (12 atoms, 256 k-points): 36 s on 16 vCPUs (Intel Xeon).", "Together these used 23 vCPU-minutes."]}}